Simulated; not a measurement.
{"film": "amorphous Y₂O₃", "guest": "Tl", "method": "Plane-wave PAW DFT in our DFT code, at Γ, in fixed periodic cells with one added atom of the guest. Many starts were proposed by a learned potential, and r²SCAN found every structure here, with a cutoff of 330 eV, coarse grids and a held total spin. Energies are single points at those structures, with a free spin and the program's search for lower electronic states, in r²SCAN, r²SCAN+rVV10 and PBEsol at 570 eV, and in HSE06 and DD-PBE0 at 510 eV. (The cutoffs are smooth, and the program's warnings quote their upper ends, 10% higher.) Another method may prefer another site, spin or path than r²SCAN's. DD-PBE0 is PBE0 with 1/ε∞ of exact exchange, here 0.26. A full shell with a wide gap was tested for a magnetic state only in r²SCAN. There is no spin–orbit coupling, and no thermal or zero-point term. A cell's highest filled and lowest empty Kohn–Sham levels are given where they lie at the guest, shifted for its images, which can put them outside the gap.", "cells": "The film is modelled by 6 periodic cells, with no surface, which were chosen from 12 for a low energy and a wide gap. First the learned potential PET-MAD-S 1.6 quenched them from the melt at a median rate of about 600 K/ps, with springs to keep hot anions from pairing. r²SCAN, in an earlier build of our DFT code, then aged each by keeping whichever of over 100 local disturbances lowered it, and r²SCAN+rVV10 relaxed it to zero stress. This record uses 1 of them. Cell 1 is left out, as its film partly crystallised during the searches.", "check_against_measurements": "We found no measured energy of solution or charge level to check these against. Ten ions' bonds in silica, two silicate glasses and As₂Se₃ were a mean of 3.7% from those in X-ray absorption, and mostly too long, which missed our mark of 3%. The measured ions have compensating charges nearby, which these lack, and six are in a glass of another composition.", "known_errors": "Cells scatter by a median 0.14 eV, and in 10 trials another seed's first search moved the stablest energy by a mean of 0.15 eV (each about 6% of a typical one), and at worst by 0.65 eV. In cells four times as large, 9 energies at charge +1 moved by a mean of 0.02 eV (about 1%), 16 at +2 by 0.10 eV (2%), and 10 at higher charges by 0.25 eV (5%), and at worst by 0.53 eV. About a tenth of charged sites have a potential that is centred away from the guest, and can be further off. VASP's r²SCAN, at the same structures, differed from 21 energies of solution by a mean of 0.04 eV (1.5%). A search twice as hard found a site over 0.1 eV lower for 16 of 81 charges, and ended that much higher for 3. Real films have rarer and deeper sites, and other defects, than a few small cells do, and their density may differ.", "film_alone": {"atoms_in_a_cell": {"O": 63, "Y": 42}, "density_g_per_cm3": 5.19, "r²SCAN_permittivity_at_Γ_as_a_median_of_three_cells": {"static": 17.87, "optical": 3.85}, "gap_at_Γ_eV": {"r²SCAN": 4.22, "r²SCAN+rVV10": 4.15, "PBEsol": 3.64, "HSE06": 5.21, "DD-PBE0": 6.03}}, "definitions": "An energy of solution is that of moving one atom from its own crystal (hcp Tl, relaxed in each semilocal method on a dense mesh), or from the vacuum, to the lowest site found in a cell. Any electrons go to or from the middle of that method's gap. A real contact sets another Fermi level, and each eV higher adds the charge × 1 eV, so a negative energy needn't mean that the metal dissolves. A charge is the whole cell's, and needn't be the guest's oxidation state. Its images are corrected by Kumagai and Oba's scheme. Charges from 0 to +3 were tried. A learned potential relaxed over 100 starts in a cell, in its voids and its bonds, and at each charge r²SCAN relaxed the lowest few and some others. In cell 1 r²SCAN also started from low sites found there for Au and Ru. The guest replaces no atom, so a slow reaction with the film could end lower. A charge has values only if r²SCAN leaves no loose electron, hole or spin in the film in at least half of the cells, though the film's own bonds may take up or give a pair of electrons. A level under 0 or over the gap lies in a band. Two of the film's atoms count as bonded up to 0.33 Å over their covalent radii's sum, unless both are Si, Ge, B or P and they share two or more N, O or C neighbours. A bond is listed as broken or made only if their distance also changes by over 0.5 Å, and a metal's contacts with metals, Si or Ge aren't listed.", "stablest_charge_at_mid-gap": {"r²SCAN": "+1", "r²SCAN+rVV10": "+1", "PBEsol": "+1", "HSE06": "+1", "DD-PBE0": "+1"}, "its_mean_energy_of_solution_eV": {"from_its_crystal": {"r²SCAN": 0.77, "r²SCAN+rVV10": 0.5, "PBEsol": 0.46}, "from_the_free_atom": {"r²SCAN": -1.31, "r²SCAN+rVV10": -1.86, "PBEsol": -1.93, "HSE06": -1.15, "DD-PBE0": -1.21}}, "references'_moments_μB": {"the_free_atom": 1.0}, "mean_charge_levels_over_the_valence_edge_eV": {"r²SCAN": {"+3/+1": 0.71, "+1/0": 3.39}, "r²SCAN+rVV10": {"+3/+1": 0.7, "+1/0": 3.37}, "PBEsol": {"+3/+1": 0.51, "+1/0": 3.07}, "HSE06": {"+3/+1": 1.47, "+1/0": 4.13}, "DD-PBE0": {"+3/+1": 1.91, "+1/0": 4.59}}, "methods_agree_on": {"the_stablest_charge": true, "the_sign_from_its_crystal": true, "the_sign_from_the_free_atom": true}, "by_charge": {"0": {"mean_from_its_crystal_eV": {"r²SCAN": 2.05, "r²SCAN+rVV10": 1.79, "PBEsol": 1.7}, "mean_from_the_free_atom_eV": {"r²SCAN": -0.03, "r²SCAN+rVV10": -0.56, "PBEsol": -0.68, "HSE06": 0.37, "DD-PBE0": 0.36}, "r²SCAN_lowest_sites": {"cell 2": {"from_its_crystal_eV": 2.05, "film's_bonds_changed": {"broken": {"Y–O": 15}, "made": {"Y–O": 16}}, "neighbours_Å": "O 2.59, O 2.61, Y 3.16, Y 3.24, Y 3.37", "guest's_Bader_charge_e": 0.05, "cell's_moment_μB": 1.0, "guest's_Hirshfeld_moment_μB": 0.35, "highest_filled_level": {"over_the_film's_valence_edge_eV": 2.82, "share_on_the_guest": 0.36}, "lowest_empty_level": {"over_the_film's_valence_edge_eV": 3.8, "share_on_the_guest": 0.31}, "atoms_within_3.6_Å_of_the_guest_xyz": "O 1.50 -1.60 1.37; O -1.05 2.38 -0.15; O 1.70 -1.83 -1.56; O -1.43 -0.25 2.66; O 2.61 1.59 0.09; Y -2.36 1.49 1.33; Y 0.42 -0.72 -3.05; Y 0.57 -3.18 -0.27; Y 0.86 3.11 0.68; O 1.83 0.91 -2.61; Y 2.57 0.50 2.05; O -1.62 0.06 -2.93; Y -2.82 -1.30 -1.31; Y 3.22 -0.16 -1.24; O 1.09 2.08 2.59; O -3.52 0.19 0.07; Y 0.04 -1.97 3.00"}}}, "+1": {"mean_from_its_crystal_eV": {"r²SCAN": 0.77, "r²SCAN+rVV10": 0.5, "PBEsol": 0.46}, "mean_from_the_free_atom_eV": {"r²SCAN": -1.31, "r²SCAN+rVV10": -1.86, "PBEsol": -1.93, "HSE06": -1.15, "DD-PBE0": -1.21}, "r²SCAN_lowest_sites": {"cell 2": {"from_its_crystal_eV": 0.77, "charge_correction_in_that_eV": 0.05, "film's_bonds_changed": {"broken": {"Y–O": 14}, "made": {"Y–O": 15}}, "neighbours_Å": "O 2.33, O 2.61, Y 3.04, Y 3.46", "guest's_Bader_charge_e": 0.56, "cell's_moment_μB": 0, "atoms_within_3.6_Å_of_the_guest_xyz": "O -1.03 2.06 0.38; O 2.28 1.16 0.51; O 1.68 0.56 -2.14; O 1.46 -1.82 1.69; O -1.58 -0.31 -2.44; Y 0.44 -1.13 -2.78; O 1.70 -2.20 -1.26; Y -2.41 1.15 1.83; Y 0.80 2.93 1.23; Y 3.17 -0.53 -0.83; Y -2.94 -1.59 -0.88; Y 0.59 -3.43 0.13; O -1.48 -0.54 3.11; Y 2.53 0.20 2.49"}}}, "+2": {"mean_from_its_crystal_eV": {"r²SCAN": 2.5, "r²SCAN+rVV10": 2.19, "PBEsol": 2.08}, "mean_from_the_free_atom_eV": {"r²SCAN": 0.42, "r²SCAN+rVV10": -0.16, "PBEsol": -0.3, "HSE06": 0.42, "DD-PBE0": 0.35}, "r²SCAN_lowest_sites": {"cell 2": {"from_its_crystal_eV": 2.5, "charge_correction_in_that_eV": 0.26, "film's_bonds_changed": {"broken": {"Y–O": 14}, "made": {"Y–O": 19}}, "neighbours_Å": "O 2.24, O 2.44, O 2.46, O 2.59", "guest's_Bader_charge_e": 0.89, "cell's_moment_μB": 1.0, "guest's_Hirshfeld_moment_μB": 0.27, "highest_filled_level": {"over_the_film's_valence_edge_eV": 0.14, "share_on_the_guest": 0.29}, "lowest_empty_level": {"over_the_film's_valence_edge_eV": 0.84, "share_on_the_guest": 0.3}, "atoms_within_3.6_Å_of_the_guest_xyz": "O -1.14 1.87 0.48; O 1.40 0.44 -1.94; O 2.13 1.06 0.62; O 1.01 -1.78 1.58; O -1.67 -0.46 -2.25; O 1.53 -2.32 -1.21; Y 0.31 -1.31 -2.77; Y 3.01 -0.66 -0.70; Y 0.66 2.85 1.39; Y -2.56 1.02 1.96; Y 2.39 0.10 2.60; Y 0.39 -3.57 0.17"}}}, "+3": {"mean_from_its_crystal_eV": {"r²SCAN": 3.58, "r²SCAN+rVV10": 3.25, "PBEsol": 3.08}, "mean_from_the_free_atom_eV": {"r²SCAN": 1.5, "r²SCAN+rVV10": 0.9, "PBEsol": 0.7, "HSE06": 1.12, "DD-PBE0": 1.0}, "r²SCAN_lowest_sites": {"cell 2": {"from_its_crystal_eV": 3.58, "charge_correction_in_that_eV": 0.71, "film's_bonds_changed": {"broken": {"Y–O": 15}, "made": {"Y–O": 17}}, "neighbours_Å": "O 2.13, O 2.15, O 2.26, O 2.39, O 2.44", "guest's_Bader_charge_e": 1.44, "cell's_moment_μB": 0, "lowest_empty_level": {"over_the_film's_valence_edge_eV": 1.94, "share_on_the_guest": 0.31}, "atoms_within_3.6_Å_of_the_guest_xyz": "O -1.09 1.67 0.77; O 0.05 -1.76 1.22; O 1.40 0.27 -1.75; O -1.47 -0.60 -1.78; O 2.12 0.89 0.81; Y 0.42 -1.51 -2.67; O 1.55 -2.48 -1.06; Y 3.02 -0.83 -0.48; Y 0.68 2.74 1.69; Y -2.53 0.84 2.27"}}}}, "doubts": ["Some of these results are doubtful; see the notes after them."], "notes_on_the_results": {"doubts": ["At charge 0 in cell 2, the film ends 0.15 eV lower in r²SCAN once the guest is taken out again, and that gain isn't counted.", "At charge +1 in cell 2, the film ends 0.15 eV lower in r²SCAN once the guest is taken out again, and that gain isn't counted.", "At charge +2 in cell 2, the film ends 0.15 eV lower in r²SCAN once the guest is taken out again, and that gain isn't counted.", "At charge +3 in cell 2, the film ends 0.15 eV lower in r²SCAN once the guest is taken out again, and that gain isn't counted."]}, "run_times": ["the guest's starting places, by geometry alone: 7 s on 4 vCPUs (AMD EPYC 9755).", "relaxations with a learned potential, and not DFT, 8 runs (106 atoms): 3 to 18 s each on one shared H100.", "relaxations at each charge, in r²SCAN at the searches' cutoff, in our DFT code (106 atoms): 89 s on one H100.", "relaxations at each charge, in r²SCAN at the searches' cutoff, in our DFT code (106 atoms): 841 s on 4 vCPUs (AMD EPYC 9755).", "single points in r²SCAN, then r²SCAN+rVV10, then PBEsol, with the search for lower states, in our DFT code, 5 runs (105 to 106 atoms): 120 to 436 s each on 8 vCPUs (AMD EPYC, AMD EPYC 9755).", "single points in HSE06, then DD-PBE0, with the search for lower states, in our DFT code (105 atoms): 14 s on one H200.", "relaxations of the film with the guest taken out, in r²SCAN at the searches' cutoff, in our DFT code (105 atoms): 711 s on 4 vCPUs (AMD EPYC 9755).", "single points in r²SCAN, with the search for lower states, in our DFT code (105 atoms): 364 s on 8 vCPUs (AMD EPYC 9755).", "single points in HSE06, then DD-PBE0, with the search for lower states, in our DFT code, 4 runs (106 atoms): 17 to 45 s each on one H100.", "the free atom in r²SCAN, in our DFT code (1 atoms): 1,729 s on 8 vCPUs (Intel Xeon).", "the free atom in r²SCAN+rVV10, in our DFT code (1 atoms): 663 s on 8 vCPUs (AMD EPYC).", "the free atom in PBEsol, in our DFT code (1 atoms): 1,357 s on 8 vCPUs (Intel Xeon).", "the free atom in HSE06, in our DFT code (1 atoms): 475 s on 8 vCPUs (Intel Xeon).", "the free atom in DD-PBE0, in our DFT code (1 atoms): 318 s on 8 vCPUs (AMD EPYC 9755).", "the guest's own crystal, relaxed in r²SCAN, in our DFT code (2 atoms): 27 s on 8 vCPUs (AMD EPYC).", "the guest's own crystal, relaxed in r²SCAN+rVV10, in our DFT code (2 atoms): 35 s on 8 vCPUs (Intel Xeon).", "the guest's own crystal, relaxed in PBEsol, in our DFT code (2 atoms): 21 s on 8 vCPUs (Intel Xeon)."]}